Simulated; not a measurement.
{"film": "amorphous InGaZnO₄ (cooled at 3 K/ps)", "defect": "one H in an oxygen vacancy", "method": "Plane-wave PAW DFT in VASP 6.6.1, with the potentials In_d, Ga_d_GW, Zn, O and H, at 450 eV, in a periodic amorphous cell of about 72 metal atoms, made self-consistent at the one k-point (¼, ¼, ¼). Each run begins with a rough one in PBEsol, which in a charged cell gives a BRMIX warning, as it starts from neutral atoms. Every run is a single point at a structure that r²SCAN relaxed in our DFT code, in a cell that a learned potential had quenched. A defect's structure is a minimum from a search about one site. It needn't be the lowest there, nor its charge the stable one. The cell has one defect for about 100 O, and a uniform background cancels any charge. Its O are matched to the perfect film's by the least movement, which also names any vacant site, and a distance from the defect is from the nearest of that site and its H. r²SCAN and LAK are meta-GGAs, and HSE06 is a screened hybrid. A hyperfine coupling, as ESR or ENDOR sees it, is between the cell's one unpaired electron and a nucleus, with the atoms at rest, scalar relativity and no spin–orbit coupling. It has an isotropic (Fermi contact) part and a dipolar one, and its principal values include both. The core's polarisation is included for O, and left out for the metals. The nuclear g-factors are 5.586 for ¹H, −0.758 for ¹⁷O, 1.231 for ¹¹⁵In, 1.344 for ⁶⁹Ga and 0.350 for ⁶⁷Zn, from PySCF's table. An atom's spin is that within its own sphere, so the atoms' spins add up to less than one, and H's small sphere holds only about 37% of a neutral H atom's. The spread is the share of the atoms over which the spin lies, by the participation ratio of their spins' sizes. The pattern's standard deviation is that in field of all the ESR lines together, resolved splittings included, from the couplings of all the cell's In, Ga and H, taken as those isotopes, over all directions, at a g of 2 and in a much greater field. It isn't one line's width, and where one nucleus gives most of it, ESR may see separate lines. In, Ga and Zn count as bonded to O within 2.65, 2.35 and 2.5 Å, and to H within 2.45, 2.2 and 2.25, and H to O within 1.3.", "film's_making": "The film is modelled by 8 cubic, periodic and stoichiometric cells of 168 atoms, with no surface and no hydrogen of their own. A learned potential cooled each from a melt, at 3 K/ps from 1,900 to 700 K, at no pressure. r²SCAN relaxed the cells to zero pressure, though a cube keeps a shear stress of about 1 GPa, and aged them: it put a vacancy (neutral, and +2) or a proton at each O, or a hydride beside each metal atom, relaxed, undid that and relaxed again, and kept any form that was over 0.04 eV lower with no O–O or metal–metal bond. A wider search can still find lower ones. A sputtered or ALD film isn't made so, and its structure may differ.", "known_errors": "Such a form is almost never the stable one, and many sites have none. Of about 2,100, 99% lay over the mean of the two neighbouring charges in HSE06, and a neutral H atom by 1.7 to 3.2 eV. In eight small radicals in r²SCAN, each element's largest principal values were on average within 3% of those of PySCF with all electrons. In another, whose spin lies in a p orbital of O, r²SCAN's isotropic part there was 50% too large, and HSE06's 4%. At a Zn with spin in its d shell, the core's term that is left out can exceed the isotropic coupling. In six defects' cells in r²SCAN, four k-points moved the largest isotropic coupling by at most 3%, though in three the gap closed, so a larger cell, which wasn't tried, might not hold the electron so. LAK's and HSE06's values are at r²SCAN's structure, and would differ at their own. No second code has repeated a film.", "lab_check": "Against the largest principal values at ten nuclei, of interstitial Zn in ZnSe, H in CaF₂, muonium in MgO and the radicals ZnH, GaO and InO, HSE06's median miss was 5%, with eight within 30%, which passes our bars of 15% and three quarters. r²SCAN's was 5%, and LAK's 6%. But the only Ga and In among them, in GaO and InO, were 46 and 68% too small in HSE06, 30 and 44% in r²SCAN, and 10 and 12% in LAK. We found no measured coupling of a vacancy, or in a film.", "series": "Hyperfine couplings: single H atoms in oxygen vacancies in amorphous InGaZnO₄ (cooled at 3 K/ps)", "cell": {"name": "cell 4, site 88", "atoms_with_no_defect": "In24 Ga24 Zn24 O96", "side_Å": 12.76, "film's_density_g/cm³": 5.88}, "charge": "0", "hydrogen_is": "H on metal", "metals_about_the_vacant_site_in_the_perfect_film": "In2Ga", "atoms_within_4_Å_of_the_defect_or_described_below,_by_their_numbers_in_this_cell,_xyz_in_Å": "the vacant site: 0.11 -0.02 0.08; H 167: 0.00 0.00 0.00; Ga 47: -0.60 0.76 1.38; In 2: 0.14 0.18 -1.92; In 20: 1.55 -1.97 0.42; O 122: 1.79 -1.19 -1.61; O 84: -1.38 2.25 0.73; O 103: 2.58 -0.50 1.49; O 133: 0.27 -1.86 2.34; O 129: 0.40 1.24 2.86; O 118: 1.84 1.53 -1.93; O 99: -2.20 -2.16 0.17; O 135: -3.09 0.51 -0.44; O 152: -1.47 -1.17 -2.56; Ga 33: -2.76 -1.09 -1.27; Zn 62: -2.14 -1.39 2.18; O 128: -1.28 1.70 -2.63; O 96: 1.89 3.00 0.59; In 4: 1.59 -0.54 3.37; O 132: 0.60 -3.70 -0.12; In 11: -2.67 2.53 -1.07; In 19: 3.51 0.21 -1.72; Ga 34: 1.75 3.30 -1.38; In 9: -2.70 -1.63 5.49", "about_this_form": ["In r²SCAN this form's highest filled level lies over the conduction edge or within 0.3 eV of it, so in a larger cell the band may take its electrons."], "electrons": "one more than O²⁻, OH⁻, H⁻ and H₂ need", "spin's_spread": {"r²SCAN": 0.044, "LAK": 0.042, "HSE06": 0.039}, "atom_with_the_most_spin_in_its_sphere": {"r²SCAN": "Ga 47", "LAK": "Ga 47", "HSE06": "Ga 47"}, "nuclei,_which_are_any_H_and_the_atoms_with_the_most_spin_or_contact_density": [{"nucleus": "¹H of atom 167", "neighbours_(and_how_many_O_each_metal_has)": "Ga at 1.68 Å (2 O), In at 1.94 Å (5 O); nearest O at 2.69 and 2.74 Å", "spin_in_s,_p_and_d": {"r²SCAN": "0.012 0.002 0.000", "LAK": "0.010 0.002 0.000", "HSE06": "0.011 0.002 0.000"}, "isotropic_coupling_MHz": {"r²SCAN": 48.5, "LAK": 39.8, "HSE06": 42.9}, "principal_values_MHz": {"r²SCAN": [42.4, 43.2, 59.9], "LAK": [33.1, 34.0, 52.2], "HSE06": [36.3, 37.3, 55.0]}}, {"nucleus": "⁶⁹Ga of atom 47", "neighbours": "O at 1.80 and 1.85 Å; H at 1.68 Å; nearest metal Zn at 2.77 Å", "from_the_defect_Å": 1.66, "in_the_perfect_film": "O at 1.82, 1.84, 1.84 and 1.93 Å; nearest metal Zn at 3.05 Å", "moved_from_there_Å": 1.22, "spin_in_s,_p_and_d": {"r²SCAN": "0.102 0.104 0.009", "LAK": "0.110 0.109 0.008", "HSE06": "0.109 0.109 0.011"}, "isotropic_coupling_MHz": {"r²SCAN": 1995, "LAK": 2161, "HSE06": 2112}, "principal_values_MHz": {"r²SCAN": [1924, 1929, 2133], "LAK": [2083, 2087, 2312], "HSE06": [2036, 2042, 2257]}}, {"nucleus": "⁶⁷Zn of atom 62", "neighbours": "O at 2.05, 2.07, 2.15, 2.20 and 2.46 Å; nearest metal Ga at 2.77 Å", "from_the_defect_Å": 3.36, "in_the_perfect_film": "O at 2.00, 2.07, 2.09, 2.22 and 2.27 Å; nearest metal Ga at 2.74 Å", "moved_from_there_Å": 0.14, "spin_in_s,_p_and_d": {"r²SCAN": "0.035 0.028 0.017", "LAK": "0.034 0.029 0.016", "HSE06": "0.038 0.029 0.015"}, "isotropic_coupling_MHz": {"r²SCAN": 159, "LAK": 149, "HSE06": 163}, "principal_values_MHz": {"r²SCAN": [150, 154, 172], "LAK": [140, 144, 164], "HSE06": [155, 158, 177]}}, {"nucleus": "¹⁷O of atom 84", "neighbours_(and_how_many_O_each_metal_has)": "Ga at 1.80 Å (2 O), Ga at 1.87 Å (4 O), In at 2.24 Å (6 O)", "from_the_defect_Å": 2.74, "in_the_perfect_film": "Ga at 1.82 Å (4 O), Ga at 1.86 Å (4 O), In at 2.23 Å (6 O)", "moved_from_there_Å": 0.14, "spin_in_s,_p_and_d": {"r²SCAN": "0.002 0.055 0.000", "LAK": "0.002 0.059 0.000", "HSE06": "0.002 0.054 0.000"}, "isotropic_coupling_MHz": {"r²SCAN": -17.0, "HSE06": -15.4}, "principal_values_MHz": {"r²SCAN": [-5.3, -5.6, -40.1], "LAK": [-7.7, -8.4, -42.4], "HSE06": [-3.8, -4.0, -38.4]}}, {"nucleus": "¹⁷O of atom 129", "neighbours_(and_how_many_O_each_metal_has)": "Ga at 1.85 Å (2 O), Zn at 2.00 Å (4 O), In at 2.20 Å (6 O), In at 2.36 Å (6 O)", "from_the_defect_Å": 3.06, "in_the_perfect_film": "Ga at 1.84 Å (4 O), Zn at 2.00 Å (4 O), In at 2.20 Å (6 O), In at 2.34 Å (6 O)", "moved_from_there_Å": 0.11, "spin_in_s,_p_and_d": {"r²SCAN": "0.005 0.046 0.000", "LAK": "0.005 0.049 0.000", "HSE06": "0.006 0.045 0.000"}, "isotropic_coupling_MHz": {"r²SCAN": -49.7, "LAK": -50.0, "HSE06": -49.2}, "principal_values_MHz": {"r²SCAN": [-40.0, -40.3, -68.6], "LAK": [-40.5, -40.8, -68.8], "HSE06": [-39.3, -39.8, -68.5]}}, {"nucleus": "¹¹⁵In of atom 2", "neighbours": "O at 2.17, 2.17, 2.20, 2.20 and 2.20 Å; H at 1.94 Å; nearest metal Zn at 2.99 Å", "from_the_defect_Å": 1.94, "in_the_perfect_film": "O at 2.06, 2.17, 2.17, 2.19, 2.26 and 2.33 Å; nearest metal Zn at 2.98 Å", "moved_from_there_Å": 0.14, "spin_in_s,_p_and_d": {"r²SCAN": "0.016 0.016 0.004", "LAK": "0.016 0.017 0.004", "HSE06": "0.018 0.016 0.004"}, "isotropic_coupling_MHz": {"r²SCAN": 503, "LAK": 461, "HSE06": 495}, "principal_values_MHz": {"r²SCAN": [484, 486, 541], "LAK": [441, 443, 499], "HSE06": [475, 476, 534]}}, {"nucleus": "¹¹⁵In of atom 9", "neighbours": "O at 2.05, 2.08, 2.09, 2.26 and 2.45 Å; nearest metal Zn at 2.92 Å", "from_the_defect_Å": 6.3, "in_the_perfect_film": "O at 2.06, 2.08, 2.09, 2.22 and 2.45 Å; nearest metal Zn at 2.92 Å", "moved_from_there_Å": 0.01, "spin_in_s,_p_and_d": {"r²SCAN": "0.009 0.004 0.001", "LAK": "0.008 0.004 0.001", "HSE06": "0.009 0.004 0.001"}, "isotropic_coupling_MHz": {"r²SCAN": 298, "LAK": 243, "HSE06": 248}, "principal_values_MHz": {"r²SCAN": [293, 294, 307], "LAK": [238, 238, 253], "HSE06": [243, 243, 257]}}], "ESR_pattern's_standard_deviation_mT": {"whole": {"r²SCAN": 100.1, "LAK": 101.7, "HSE06": 101.9}, "without_the_nucleus_that_adds_most": {"r²SCAN": 60.5, "LAK": 53.7, "HSE06": 57.1}}, "run_times": ["r²SCAN single point with spin, and hyperfine couplings, in VASP (168 atoms): 1,466 s on 16 vCPUs (Intel Xeon).", "LAK single point with spin, and hyperfine couplings, in VASP (168 atoms): 2,985 s on 16 vCPUs (AMD EPYC).", "HSE06 single point with spin, and hyperfine couplings, in VASP (168 atoms): 3,235 s on 32 vCPUs (Intel Xeon)."]}